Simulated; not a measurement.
{"material": "amorphous Ga₂O₃ on monolayer WSe₂", "family": "amorphous insulators on monolayer channels", "design": {"channel": "WSe2", "host": "Ga", "guest": null, "share": 0.5, "nitrogen": 0}, "what": "one periodic stack of amorphous Ga₂O₃ and monolayer WSe₂, with two interfaces", "formula": "Ga58W12H8O91Se24", "method": "A stack is periodic, with one perfect trigonal prismatic sheet of 12 formula units between the two faces of a film of the insulator. The film was melted and quenched alone by the learned potential PET-MAD, with every mass set to 25 u, and four hydrogens on each face, which extra anions balance (two H₂O in an oxide). Restraints kept it within 21 Å, the anions apart, and each hydrogen on an anion near its face. That potential, with D3's dispersion, laid the sheet on the film and set the stack's height. Then r²SCAN+rVV10 relaxed its atoms for up to about eight steps at Γ, and r²SCAN at one other k-point lined up the sheet and the film's middle by the potentials at their atoms. The insulator's edges are medians over 6 cells of the glass alone, which PET-MAD quenched and r²SCAN relaxed. They are from PBE0 with 1/ε∞ of exact exchange, in one snapshot of PET-MAD's zero-point and 300 K vibrations. The sheet is cut from the 2H crystal, as r²SCAN+rVV10 relaxes that. Its edges are the free sheet's in HSE06, each moved as spin–orbit coupling moves r²SCAN's. The code is our DFT code, but for the crystal, the spin–orbit shifts and the glass's ε∞, which are VASP's.", "check_against_measurements": {"summary": "This method failed its check, against 20 barriers for holes by photoemission on MoS₂ and WS₂ of one or more layers. A change of insulator was 1.31 eV off (root mean square), where 0.5 was allowed and predicting no change gives 1.28. The values were 1.0 eV off, and the worst, one each of TiO₂ and ZnO, 2.5 eV. Three changes of channel on silica were 0.95 eV off, against 0.57. Six conduction edges by internal photoemission were from 0.4 eV too low to 1.4 eV too high. These figures are from before hydrogen was tethered to the anions in the melt. The channel's gap, which the barrier for electrons subtracts, is unchecked, as are the density, the permittivity and the bonds.", "properties": {}}, "caveats": ["The barriers rest on the dipoles of the film's faces, which the potential and the assumed amount of hydrogen set, and the standard errors leave that out. The potential feels no long-range field, and nothing keeps a film unpolarised. So a stack's barriers are for the film's middle, between faces whose own can differ by 2 eV. An insulator that is grown on a sheet may meet it quite differently, and its screening of the sheet's gap isn't included.", "A stack has a gap if r²SCAN gives it over 0.3 eV at its one k-point. The others are averaged in, and the mean is unsound if they are the majority.", "By our own rule, a cell is partly crystallised if its cations' strongest Bragg peak is over half a perfect crystal's. Glassy ones have 0.15 to 0.4 of it, and some lie between.", "The hybrid's gaps of these glasses can miss those of real films by about 2 eV either way. Silica's is 9.9 eV against a measured 8.9 (Afanas'ev and Stesmans, 2000).", "The quick quench leaves defects in some films, such as molecules of water, or silicon with under four anions."], "this_stack": {"electron_barrier_ev": -1.365, "hole_barrier_ev": 4.288, "r2scan_gap_at_one_k_point_ev": 0.663}, "mean_of_all_stacks": {"electron_barrier_ev": -0.771, "hole_barrier_ev": 3.694, "percent_with_a_gap": 100.0}, "partly_crystallised": false, "strongest_bragg_peak_of_the_cations": 0.258, "closest_pair_across_without_hydrogen": {"atoms": "Se–O", "angstrom": 2.76}, "hydrogens_on_no_anion": 0, "oxygens_with_two_or_more_hydrogens": 1, "quench_ps": 15.3, "structure_from_learned_potential": {"lattice_angstrom": [[11.424, 0.0, 0.0], [-5.712, 9.894, 0.0], [0.0, 0.0, 25.969]], "sites_fractional": [["W", 0.1462, 0.6395, 0.0574], ["Se", 0.8136, 0.3075, 0.9935], ["Se", 0.8131, 0.307, 0.1219], ["W", 0.3133, 0.9727, 0.0579], ["Se", 0.9797, 0.6407, 0.9934], ["Se", 0.9806, 0.6405, 0.1219], ["W", 0.1453, 0.1391, 0.0586], ["Se", 0.8136, 0.8076, 0.9937], ["Se", 0.8137, 0.8076, 0.1221], ["W", 0.3129, 0.473, 0.0574], ["Se", 0.98, 0.1401, 0.9939], ["Se", 0.9797, 0.1415, 0.1224], ["W", 0.4793, 0.8067, 0.0582], ["Se", 0.1468, 0.4729, 0.9931], ["Se", 0.1468, 0.4733, 0.1216], ["W", 0.4796, 0.3064, 0.057], ["Se", 0.1469, 0.9737, 0.994], ["Se", 0.1473, 0.9731, 0.1222], ["W", 0.6471, 0.642, 0.0578], ["Se", 0.3103, 0.3039, 0.9944], ["Se", 0.3147, 0.307, 0.121], ["W", 0.8136, 0.9741, 0.0581], ["Se", 0.4802, 0.6412, 0.9942], ["Se", 0.4793, 0.6395, 0.122], ["W", 0.6468, 0.1407, 0.0575], ["Se", 0.3136, 0.8066, 0.9935], ["Se", 0.3121, 0.8054, 0.1217], ["W", 0.8146, 0.4741, 0.0578], ["Se", 0.4795, 0.1393, 0.9933], ["Se", 0.4803, 0.1413, 0.1211], ["W", 0.9799, 0.807, 0.0579], ["Se", 0.648, 0.4755, 0.9944], ["Se", 0.6461, 0.4734, 0.1214], ["W", 0.9797, 0.3071, 0.0577], ["Se", 0.6464, 0.9724, 0.9942], ["Se", 0.6463, 0.9744, 0.1219], ["O", 0.0017, 0.0583, 0.5077], ["O", 0.7696, 0.131, 0.5617], ["Ga", 0.581, 0.4376, 0.8821], ["O", 0.3261, 0.7716, 0.4978], ["O", 0.7285, 0.9865, 0.4611], ["Ga", 0.4564, 0.4671, 0.486], ["O", 0.4206, 0.1324, 0.7604], ["Ga", 0.5642, 0.6758, 0.5698], ["O", 0.3042, 0.8226, 0.7017], ["Ga", 0.2595, 0.569, 0.7877], ["O", 0.1765, 0.6704, 0.8068], ["Ga", 0.9957, 0.5513, 0.7889], ["Ga", 0.9097, 0.1072, 0.4568], ["O", 0.4701, 0.9057, 0.7866], ["Ga", 0.3271, 0.3196, 0.2893], ["O", 0.622, 0.6607, 0.7641], ["O", 0.1194, 0.9774, 0.3684], ["Ga", 0.7251, 0.9602, 0.5744], ["Ga", 0.6301, 0.4387, 0.5865], ["O", 0.1561, 0.4809, 0.2531], ["O", 0.2557, 0.0676, 0.5539], ["O", 0.9118, 0.2326, 0.3156], ["O", 0.9565, 0.5157, 0.3289], ["O", 0.0293, 0.6697, 0.722], ["Ga", 0.6247, 0.1466, 0.5512], ["O", 0.4658, 0.7804, 0.4062], ["Ga", 0.2468, 0.0566, 0.7204], ["O", 0.5832, 0.4195, 0.7252], ["Ga", 0.36, 0.6528, 0.4568], ["Ga", 0.283, 0.8418, 0.779], ["O", 0.5989, 0.2066, 0.4857], ["O", 0.3835, 0.9773, 0.3338], ["O", 0.0794, 0.5102, 0.6512], ["Ga", 0.3775, 0.6039, 0.6665], ["O", 0.8285, 0.4153, 0.6927], ["O", 0.6818, 0.7346, 0.3824], ["Ga", 0.0201, 0.3071, 0.8138], ["Ga", 0.7185, 0.3912, 0.7474], ["Ga", 0.0742, 0.7027, 0.3445], ["Ga", 0.8739, 0.5929, 0.6704], ["O", 0.6433, 0.4613, 0.3439], ["Ga", 0.84, 0.9678, 0.7991], ["O", 0.5851, 0.5329, 0.5428], ["Ga", 0.3789, 0.8033, 0.5656], ["O", 0.5883, 0.0501, 0.6885], ["O", 0.1951, 0.7848, 0.3971], ["O", 0.971, 0.1347, 0.8128], ["O", 0.159, 0.7541, 0.2811], ["Ga", 0.5495, 0.0761, 0.7578], ["O", 0.0021, 0.6766, 0.6197], ["O", 0.9117, 0.6976, 0.3607], ["Ga", 0.5506, 0.547, 0.3753], ["O", 0.6849, 0.8703, 0.8408], ["O", 0.1542, 0.3416, 0.5434], ["O", 0.7068, 0.1073, 0.8736], ["O", 0.0542, 0.4959, 0.5481], ["O", 0.3819, 0.6452, 0.7338], ["Ga", 0.6643, 0.8828, 0.4043], ["O", 0.9004, 0.8407, 0.798], ["O", 0.714, 0.936, 0.7465], ["Ga", 0.7603, 0.5706, 0.4786], ["O", 0.8678, 0.7591, 0.4655], ["Ga", 0.4322, 0.3043, 0.7623], ["O", 0.3161, 0.6375, 0.6036], ["O", 0.4158, 0.225, 0.2924], ["Ga", 0.7601, 0.3002, 0.4477], ["O", 0.7088, 0.5402, 0.6408], ["O", 0.2758, 0.2349, 0.7225], ["O", 0.249, 0.8229, 0.6074], ["Ga", 0.0317, 0.4097, 0.3065], ["Ga", 0.064, 0.3934, 0.4957], ["Ga", 0.7545, 0.665, 0.8087], ["O", 0.2031, 0.414, 0.8295], ["O", 0.304, 0.9999, 0.4564], ["O", 0.466, 0.0074, 0.581], ["O", 0.8082, 0.9668, 0.6381], ["Ga", 0.1502, 0.6963, 0.6647], ["O", 0.4252, 0.1972, 0.3952], ["O", 0.4417, 0.6145, 0.5099], ["Ga", 0.4362, 0.0808, 0.2712], ["O", 0.1853, 0.5065, 0.4494], ["Ga", 0.2095, 0.3942, 0.3973], ["O", 0.5889, 0.2632, 0.5876], ["O", 0.9278, 0.3923, 0.8405], ["O", 0.4459, 0.456, 0.915], ["Ga", 0.9932, 0.8224, 0.7411], ["O", 0.2527, 0.3083, 0.2277], ["Ga", 0.6449, 0.608, 0.6966], ["Ga", 0.7359, 0.159, 0.329], ["O", 0.2027, 0.2692, 0.3424], ["O", 0.0619, 0.9698, 0.695], ["Ga", 0.3777, 0.4807, 0.8565], ["O", 0.7128, 0.2726, 0.3785], ["O", 0.0599, 0.4383, 0.7572], ["O", 0.8976, 0.2707, 0.4682], ["O", 0.8341, 0.7139, 0.7041], ["O", 0.7376, 0.8186, 0.546], ["O", 0.6157, 0.1877, 0.2898], ["O", 0.629, 0.311, 0.8879], ["O", 0.2407, 0.425, 0.6569], ["O", 0.3109, 0.9369, 0.8555], ["Ga", 0.3056, 0.5584, 0.296], ["O", 0.184, 0.5016, 0.3511], ["Ga", 0.1634, 0.4638, 0.5972], ["Ga", 0.9782, 0.5999, 0.5556], ["O", 0.8389, 0.4879, 0.438], ["O", 0.7996, 0.5135, 0.5394], ["Ga", 0.9063, 0.8732, 0.522], ["Ga", 0.7439, 0.2769, 0.8536], ["Ga", 0.148, 0.8896, 0.5764], ["Ga", 0.8137, 0.5032, 0.3671], ["Ga", 0.5502, 0.7773, 0.7844], ["Ga", 0.4016, 0.1643, 0.5987], ["O", 0.5443, 0.637, 0.6459], ["O", 0.3832, 0.7477, 0.2923], ["Ga", 0.5557, 0.273, 0.3435], ["Ga", 0.2682, 0.2845, 0.655], ["O", 0.0804, 0.7677, 0.5188], ["O", 0.1246, 0.1596, 0.6147], ["O", 0.4094, 0.3259, 0.6118], ["O", 0.393, 0.496, 0.417], ["Ga", 0.4259, 0.1838, 0.4667], ["Ga", 0.2855, 0.0071, 0.3843], ["O", 0.1737, 0.9174, 0.7687], ["Ga", 0.7545, 0.0449, 0.6901], ["O", 0.4335, 0.5067, 0.3107], ["Ga", 0.9678, 0.3735, 0.6943], ["O", 0.5461, 0.8316, 0.5849], ["O", 0.9127, 0.1997, 0.6938], ["O", 0.6011, 0.4935, 0.4434], ["Ga", 0.1743, 0.1843, 0.5414], ["O", 0.339, 0.0658, 0.6592], ["O", 0.8258, 0.5397, 0.7904], ["Ga", 0.0798, 0.1115, 0.3734], ["O", 0.0851, 0.2266, 0.4279], ["Ga", 0.2084, 0.8151, 0.4672], ["Ga", 0.4183, 0.9587, 0.6545], ["Ga", 0.4506, 0.8653, 0.3485], ["O", 0.6922, 0.2374, 0.7814], ["O", 0.3497, 0.279, 0.4969], ["O", 0.712, 0.6108, 0.8728], ["Ga", 0.8728, 0.8119, 0.3952], ["O", 0.9878, 0.8877, 0.5857], ["Ga", 0.9832, 0.9984, 0.6388], ["O", 0.4164, 0.6488, 0.8311], ["O", 0.8992, 0.986, 0.3921], ["O", 0.6403, 0.9768, 0.348], ["O", 0.4494, 0.382, 0.8234], ["O", 0.3532, 0.9736, 0.2185], ["H", 0.1086, 0.6774, 0.2586], ["H", 0.3021, 0.7557, 0.2821], ["H", 0.1994, 0.3535, 0.2292], ["H", 0.2728, 0.8973, 0.233], ["H", 0.3044, 0.0161, 0.8474], ["H", 0.6927, 0.097, 0.9103], ["H", 0.4045, 0.9701, 0.8646], ["H", 0.672, 0.9416, 0.8563]]}, "structure_after_r2scan": {"lattice_angstrom": [[11.424, 0.0, 0.0], [-5.712, 9.894, 0.0], [0.0, 0.0, 25.969]], "sites_fractional": [["W", 0.1188, 0.6141, 0.0566], ["Se", 0.7869, 0.2825, 0.9923], ["Se", 0.7861, 0.2812, 0.1209], ["W", 0.2862, 0.9478, 0.0567], ["Se", 0.9526, 0.6149, 0.9921], ["Se", 0.9528, 0.6146, 0.1212], ["W", 0.1178, 0.1132, 0.0566], ["Se", 0.7854, 0.7815, 0.9923], ["Se", 0.786, 0.7817, 0.1214], ["W", 0.2861, 0.4474, 0.0565], ["Se", 0.9516, 0.1138, 0.9922], ["Se", 0.9526, 0.115, 0.1212], ["W", 0.4514, 0.7813, 0.0577], ["Se", 0.1197, 0.4479, 0.992], ["Se", 0.1193, 0.4472, 0.1208], ["W", 0.4513, 0.2806, 0.0555], ["Se", 0.1187, 0.947, 0.9923], ["Se", 0.1194, 0.9475, 0.121], ["W", 0.6186, 0.6164, 0.057], ["Se", 0.2825, 0.2789, 0.9921], ["Se", 0.2858, 0.2794, 0.1198], ["W", 0.7861, 0.9479, 0.057], ["Se", 0.4522, 0.6169, 0.9932], ["Se", 0.4511, 0.6137, 0.1218], ["W", 0.6194, 0.1154, 0.0562], ["Se", 0.286, 0.7808, 0.9926], ["Se", 0.284, 0.7807, 0.1214], ["W", 0.7871, 0.4484, 0.0568], ["Se", 0.4519, 0.1136, 0.9914], ["Se", 0.4536, 0.1167, 0.1199], ["W", 0.9518, 0.7808, 0.0567], ["Se", 0.6209, 0.4503, 0.9937], ["Se", 0.6179, 0.4472, 0.1205], ["W", 0.9527, 0.2812, 0.0565], ["Se", 0.6183, 0.9464, 0.9929], ["Se", 0.6193, 0.9495, 0.1212], ["O", 0.0069, 0.0627, 0.508], ["O", 0.7765, 0.1375, 0.5612], ["Ga", 0.5793, 0.4356, 0.8831], ["O", 0.3329, 0.7803, 0.4975], ["O", 0.7355, 0.9933, 0.4607], ["Ga", 0.463, 0.4747, 0.487], ["O", 0.4305, 0.1383, 0.7587], ["Ga", 0.5687, 0.684, 0.5701], ["O", 0.3098, 0.8286, 0.7034], ["Ga", 0.2643, 0.575, 0.7876], ["O", 0.1813, 0.6764, 0.8065], ["Ga", 0.0, 0.5561, 0.7909], ["Ga", 0.9178, 0.1116, 0.4561], ["O", 0.4772, 0.9118, 0.7873], ["Ga", 0.3402, 0.3312, 0.2898], ["O", 0.6293, 0.6682, 0.7647], ["O", 0.1306, 0.9866, 0.3664], ["Ga", 0.7332, 0.9675, 0.5747], ["Ga", 0.6098, 0.4351, 0.5934], ["O", 0.1611, 0.489, 0.2532], ["O", 0.2577, 0.0681, 0.5544], ["O", 0.9201, 0.2408, 0.3175], ["O", 0.9647, 0.5238, 0.33], ["O", 0.0336, 0.6784, 0.7216], ["Ga", 0.6326, 0.155, 0.5515], ["O", 0.4696, 0.7859, 0.4053], ["Ga", 0.2549, 0.0608, 0.7211], ["O", 0.5909, 0.4264, 0.7251], ["Ga", 0.365, 0.6608, 0.4563], ["Ga", 0.2908, 0.8512, 0.7824], ["O", 0.6054, 0.2114, 0.4854], ["O", 0.393, 0.9857, 0.3341], ["O", 0.0935, 0.5198, 0.652], ["Ga", 0.3832, 0.6081, 0.6662], ["O", 0.8362, 0.425, 0.6913], ["O", 0.6878, 0.7414, 0.3839], ["Ga", 0.0243, 0.3132, 0.8141], ["Ga", 0.7258, 0.397, 0.7467], ["Ga", 0.0806, 0.7122, 0.3447], ["Ga", 0.88, 0.6034, 0.6699], ["O", 0.6502, 0.4666, 0.3457], ["Ga", 0.845, 0.9728, 0.7997], ["O", 0.5795, 0.5335, 0.5466], ["Ga", 0.3852, 0.8085, 0.5653], ["O", 0.5946, 0.0536, 0.6881], ["O", 0.2008, 0.7918, 0.3977], ["O", 0.977, 0.1418, 0.8083], ["O", 0.1625, 0.7645, 0.2815], ["Ga", 0.5588, 0.0818, 0.758], ["O", 0.0105, 0.6829, 0.6195], ["O", 0.9174, 0.7043, 0.3623], ["Ga", 0.5576, 0.5534, 0.3764], ["O", 0.6903, 0.8711, 0.8409], ["O", 0.1625, 0.3468, 0.5427], ["O", 0.724, 0.1145, 0.872], ["O", 0.0588, 0.4987, 0.5485], ["O", 0.3859, 0.6494, 0.7332], ["Ga", 0.666, 0.887, 0.405], ["O", 0.9045, 0.8446, 0.7987], ["O", 0.7204, 0.9431, 0.7467], ["Ga", 0.7705, 0.5764, 0.4792], ["O", 0.8754, 0.7657, 0.4661], ["Ga", 0.4405, 0.3094, 0.7623], ["O", 0.3286, 0.64, 0.6007], ["O", 0.4239, 0.232, 0.2929], ["Ga", 0.767, 0.3042, 0.4477], ["O", 0.7137, 0.5485, 0.6412], ["O", 0.2831, 0.239, 0.7227], ["O", 0.2576, 0.8255, 0.6083], ["Ga", 0.039, 0.418, 0.3067], ["Ga", 0.071, 0.3981, 0.4956], ["Ga", 0.7583, 0.6687, 0.8107], ["O", 0.2067, 0.419, 0.8283], ["O", 0.3091, 0.0079, 0.4565], ["O", 0.4716, 0.0153, 0.5808], ["O", 0.8149, 0.9726, 0.6384], ["Ga", 0.1563, 0.7028, 0.6667], ["O", 0.434, 0.2051, 0.3956], ["O", 0.4558, 0.6295, 0.5074], ["Ga", 0.4438, 0.0887, 0.2699], ["O", 0.1918, 0.5132, 0.4494], ["Ga", 0.2177, 0.4011, 0.397], ["O", 0.5949, 0.2696, 0.5874], ["O", 0.933, 0.3994, 0.841], ["O", 0.4413, 0.45, 0.9144], ["Ga", 0.999, 0.8291, 0.7421], ["O", 0.2854, 0.3464, 0.2274], ["Ga", 0.6539, 0.6192, 0.6975], ["Ga", 0.743, 0.1644, 0.3287], ["O", 0.2114, 0.2765, 0.3417], ["O", 0.0701, 0.9766, 0.6956], ["Ga", 0.3795, 0.484, 0.8566], ["O", 0.7189, 0.2757, 0.3788], ["O", 0.0626, 0.4446, 0.7571], ["O", 0.9055, 0.2754, 0.4674], ["O", 0.8428, 0.7285, 0.702], ["O", 0.7433, 0.8246, 0.5461], ["O", 0.6229, 0.1929, 0.2899], ["O", 0.6215, 0.304, 0.882], ["O", 0.2505, 0.4291, 0.655], ["O", 0.3149, 0.9355, 0.8578], ["Ga", 0.3133, 0.5635, 0.2944], ["O", 0.1934, 0.5085, 0.3507], ["Ga", 0.1716, 0.4697, 0.5967], ["Ga", 0.982, 0.6029, 0.5557], ["O", 0.8457, 0.4918, 0.438], ["O", 0.8052, 0.5228, 0.5401], ["Ga", 0.9122, 0.8773, 0.523], ["Ga", 0.749, 0.2803, 0.8534], ["Ga", 0.1518, 0.8899, 0.5781], ["Ga", 0.8215, 0.51, 0.3675], ["Ga", 0.5548, 0.7819, 0.7852], ["Ga", 0.407, 0.1594, 0.598], ["O", 0.552, 0.6465, 0.6467], ["O", 0.3898, 0.7533, 0.2913], ["Ga", 0.5637, 0.2781, 0.3435], ["Ga", 0.2717, 0.285, 0.6557], ["O", 0.0874, 0.7723, 0.5197], ["O", 0.1301, 0.1637, 0.6145], ["O", 0.4157, 0.3231, 0.6139], ["O", 0.3992, 0.4987, 0.4179], ["Ga", 0.4333, 0.1912, 0.4668], ["Ga", 0.2948, 0.0149, 0.384], ["O", 0.18, 0.9239, 0.7702], ["Ga", 0.7625, 0.0522, 0.6905], ["O", 0.4438, 0.5168, 0.3134], ["Ga", 0.9741, 0.3826, 0.6939], ["O", 0.5535, 0.8416, 0.5854], ["O", 0.9192, 0.209, 0.6894], ["O", 0.6099, 0.5034, 0.4453], ["Ga", 0.1795, 0.1872, 0.5413], ["O", 0.3415, 0.0648, 0.659], ["O", 0.8324, 0.5476, 0.789], ["Ga", 0.0902, 0.1193, 0.3733], ["O", 0.0952, 0.2333, 0.4282], ["Ga", 0.214, 0.8236, 0.4675], ["Ga", 0.4243, 0.9607, 0.6558], ["Ga", 0.4576, 0.8717, 0.3469], ["O", 0.704, 0.2433, 0.7796], ["O", 0.357, 0.2848, 0.4979], ["O", 0.7143, 0.6083, 0.8738], ["Ga", 0.8774, 0.8181, 0.3963], ["O", 0.9928, 0.8916, 0.5867], ["Ga", 0.989, 0.0023, 0.6398], ["O", 0.4202, 0.6536, 0.8308], ["O", 0.9105, 0.9941, 0.3929], ["O", 0.6472, 0.9822, 0.3481], ["O", 0.4553, 0.3919, 0.8216], ["O", 0.3564, 0.9746, 0.2198], ["H", 0.1078, 0.6925, 0.2575], ["H", 0.3119, 0.7632, 0.2791], ["H", 0.2162, 0.3729, 0.2281], ["H", 0.273, 0.9032, 0.2348], ["H", 0.2822, 0.9987, 0.8607], ["H", 0.7154, 0.1059, 0.909], ["H", 0.4062, 0.9808, 0.8714], ["H", 0.6763, 0.9386, 0.8589]]}, "definitions": "The barrier for holes is the channel's valence edge less the insulator's, and that for electrons is the insulator's conduction edge less the channel's. By our own rule, the glass's valence edge passes over one filled level for every 20 anions, which in oxides usually puts it 0.2 to 0.7 eV under the highest, and with nitrogen can put it further. Its conduction edge passes over up to as many empty levels that are spread over fewer than ten atoms.", "run_times": ["r²SCAN and HSE06 on the channel in our DFT code, 2 runs (3 to 12 atoms): 24 to 45 s each on 16 vCPUs (AMD EPYC, Intel Xeon).", "melt, quench and vibrations of the glass with PET-MAD, 6 runs (125 atoms): 2,142 to 2,286 s each on 4 vCPUs (AMD EPYC).", "r²SCAN relaxation of the glass in our DFT code, 6 runs (125 atoms): 135 to 645 s each on 16 vCPUs (AMD EPYC, Intel Xeon).", "levels of the glass in our DFT code, once with HSE06 and twice with dielectric-dependent PBE0, 6 runs (125 atoms): 434 to 827 s each on 16 vCPUs (AMD EPYC).", "melt and quench of the film with PET-MAD, 16 runs (157 atoms): 2,646 to 3,785 s each on 4 vCPUs (AMD EPYC).", "relaxation of the sheet on the film with PET-MAD and D3, 16 runs (193 atoms): 417 to 870 s each on 4 vCPUs (AMD EPYC).", "r²SCAN+rVV10 relaxation of the stack in our DFT code, 15 runs (193 atoms): 83 to 254 s each on 16 vCPUs (AMD EPYC, Intel Xeon).", "r²SCAN+rVV10 relaxation of the stack in our DFT code, with no result as it stopped with an error, 2 runs: 199 to 214 s each on 16 vCPUs (AMD EPYC)."]}